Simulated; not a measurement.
{"formula": "Pr2Nd2NCl5", "space_group": "C2/m", "property": "band gap", "method": {"name": "HSE06, without phonons or spin–orbit coupling", "program": "our DFT code", "known_error": "In our tests HSE06 closed several narrow gaps, of up to 0.3 eV, and an optical one of 0.75 eV. A zero can also be false where the real crystal has a lower symmetry."}, "notes": ["The calculation keeps the crystal's symmetry, so it could miss a gap that needs orbitals or charges to order, or atoms to pair.", "The remaining notes are on the crystal's structure and ground state.", "Pr and Nd are calculated as trivalent, with their 4f electrons held in the core, so those moments and levels are left out. Their PAW files are pslibrary's, regenerated with an added f projector that was set by agreement with VASP.", "Nd is really divalent in salts such as its diiodide, but is held trivalent here. This crystal's salt-forming anions can't take three electrons from each Nd, so it may really hold Nd²⁺, with another gap, volume and energy, or lie above a mixture that does."], "values": {"band_gap_eV": 0.0}, "structure": {"cell": {"a": 17.369, "b": 3.781, "c": 7.911, "beta": 106}, "sites": [["Pr", "4i", 0.1481, 0, 0.092], ["Nd", "4i", 0.4994, 0, 0.2124], ["N", "2a", 0, 0, 0], ["Cl", "2c", 0, 0, 0.5], ["Cl", "4i", 0.3297, 0, 0.1703], ["Cl", "4i", 0.3342, 0, 0.6317]], "relaxed_in": "r²SCAN+rVV10", "starting_structure": "a calculated one from the Open Quantum Materials Database"}, "ground_state": {"method": "r²SCAN+rVV10", "program": "our DFT code", "energy_above_hull_meV_per_atom": 1, "band_gap_eV": 0.0, "magnetic_order_without_4f_moments": "none"}, "notes_on_the_results": {"notes": ["The valence and conduction bands overlap, by at least 0.11 eV."]}, "run_times": {"this_property": ["Our DFT code, HSE06 single point with band energies (10 atoms, 80 k-points, bands at 6 k-points): 5.7 min on 16 vCPUs (Intel Xeon)."]}}